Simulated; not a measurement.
{"formula": "Cu3Si", "space_group": "Pmmn", "property": "surface energy and work function", "of": {"face": "(0 1 0)", "termination": "half a plane of CuSi, with 2 Cu at 1.28 Å beneath it as cut"}, "method": {"name": "r²SCAN on a slab", "program": "dft", "known_error": "In our r²SCAN tests, work functions were 0.2 eV too low on average and up to 0.7 (37 faces of 16 crystals), and five elements' mean surface energies within 21% of measurement; compounds' are untested."}, "notes": ["The surface stress is rough: in our test on one face of a metal, it went from 0.8 to 1.9 N/m with the mesh and the thickness.", "The cut leaves half of one plane on each side, and a face that ends in a whole plane can have very different values.", "The cut breaks 33.1 Cu–Cu (2.51 to 2.61 Å) and 33.1 Cu–Si (2.50 to 2.63 Å) bonds per nm², for the two new faces together.", "The slab is bare and stoichiometric. A learned potential (PET-OMat) chose its cut and starting positions, from which r²SCAN relaxed it. A reconstruction may have been missed, and no other thickness was tried."], "structure": {"origin_choice": 2, "cell": {"a": 4.083, "b": 5.134, "c": 4.44}, "sites": [["Cu", "2a", 0.25, 0.25, 0.1528], ["Cu", "4e", 0.25, 0.0008, 0.666], ["Si", "2b", 0.25, 0.75, 0.1816]], "relaxed_in": "r²SCAN", "starting_structure": "a calculated one from the Alexandria database", "slab": {"atoms": 48, "thickness_A": 15.4, "surface_cell": {"a": 4.08, "b": 8.88, "gamma": 90.0}}}, "values": {"surface_energy_J_per_m2": 1.47, "work_function_eV": 4.58, "tensile_surface_stress_averaged_over_directions_N_per_m": 1.2, "outer_atoms_move_out_from_slab_middle_A": {"Si": -0.22, "Cu": -0.17}}, "ground_state": {"method": "r²SCAN", "program": "dft", "energy_above_hull_meV_per_atom": 12, "magnetic_order": "none"}, "notes_on_the_results": {"notes": ["Another cut of this face gives 1.51 J/m², as the mean of its two sides.", "Another cut of this face gives 1.51 J/m²."]}, "run_times": {"this_property": ["The learned potential PET-OMat, first guess at the structure, which DFT may not use (8 atoms): 10 s on 4 vCPUs (AMD EPYC).", "The learned potential PET-OMat, screening and relaxations of candidate slabs, 3 runs (at most 112 atoms): from 25 s (1 face) to 2.5 min (12 faces) on 16 vCPUs (AMD EPYC), summing to 4.0 min.", "r²SCAN relaxation in a fixed cell, 6 runs (cell with vacuum): from 22 s (24 atoms, 72 k-points, 4 steps) to 2.4 min (48 atoms, 45 k-points, 6 steps) on 16 vCPUs (AMD EPYC), summing to 5.5 min.", "r²SCAN single point, 10 runs: from 9 s (8 atoms, 2,310 k-points) to 2.8 min (48 atoms, 98 k-points, cell with vacuum) on 16 vCPUs (AMD EPYC), summing to 8.0 min.", "Together these used 4.7 vCPU-hours.", "These runs were for 6 cuts of its faces together."]}}